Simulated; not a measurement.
{"formula": "Fe3Co4Si", "space_group": "I4/mmm", "property": "surface energy and work function", "of": {"face": "(1 0 1)", "terminations": ["half a plane of Co, with Si at 0.47 Å beneath it as cut", "half a plane of Co, with Fe at 0.46 Å, Co at 0.95 Å, Fe at 1.41 Å, Co at 1.88 Å and Fe at 2.36 Å beneath it as cut"]}, "method": {"name": "r²SCAN on a slab", "program": "dft", "known_error": "In our r²SCAN tests on four faces of Fe and Ni, work functions were 0.25 to 1.0 eV too low, and Fe's mean surface energy matched measurement; other magnets' are untested."}, "notes": ["The slab was started in the crystal's magnetic order, and no other was tried at the face.", "The surface stress is rough: in our test on one face of a metal, it went from 0.8 to 1.9 N/m with the mesh and the thickness.", "The moments are sizes, for each element's outermost atoms, however deep those lie. Each is within a sphere whose radius is about 0.4 of its atom's shortest bond, so a change in that bond at the face changes the value by that alone.", "The cut leaves half of one plane on each side, and a face that ends in a whole plane can have very different values.", "The cut breaks 29.3 Fe–Co (2.43 to 2.46 Å), 20.9 Co–Co (2.80 to 2.83 Å), 12.6 Co–Si (2.44 Å), 12.6 Fe–Si (2.79 to 2.82 Å) and 8.4 Fe–Fe (2.83 Å) bonds per nm², for the two new faces together.", "The slab's two sides differ, so its energy and stress are their means, and any pair of numbers is in the order of the terminations.", "The slab is bare and stoichiometric. A learned potential (PET-OMat) chose its cut and starting positions, from which r²SCAN relaxed it, with its middle held. A reconstruction may have been missed, and no other thickness was tried.", "The remaining notes are on the crystal's structure and ground state.", "r²SCAN puts the magnetic metals Cr, Fe and Co too low in energy beside many of their compounds, so one that has been made can seem unstable, most of all where that element is among its competing phases.", "r²SCAN can give a metal moments that are too large, or that the real one lacks, and can choose the wrong order."], "values": {"mean_surface_energy_J_per_m2": 2.76, "work_function_eV": [4.48, 4.19], "mean_tensile_surface_stress_averaged_over_directions_N_per_m": 2.4, "outer_atoms_move_out_from_slab_middle_A": [{"Co": -0.15}, {"Co": -0.12}], "moment_within_spheres_of_topmost_atoms_μB": [{"Co": 1.93, "Fe": 3.15}, {"Co": 2.04, "Fe": 3.2}], "their_moment_within_spheres_in_the_crystal_μB": [{"Co": 1.76, "Fe": 3.13}, {"Co": 1.76, "Fe": 3.13}]}, "structure": {"cell": {"a": 3.995, "c": 11.263}, "sites": [["Fe", "2a", 0, 0, 0], ["Fe", "4e", 0, 0, 0.2525], ["Co", "8g", 0, 0.5, 0.1244], ["Si", "2b", 0, 0, 0.5]], "relaxed_in": "r²SCAN", "starting_structure": "a calculated one from the Alexandria database", "slab": {"atoms": 48, "thickness_A": 11.3, "surface_cell": {"a": 3.99, "b": 11.95, "gamma": 90.0}}}, "ground_state": {"method": "r²SCAN", "program": "dft", "energy_above_hull_meV_per_atom": 13, "magnetic_order": "ferromagnetic"}, "notes_on_the_results": {"notes": ["Another cut of this face gives 2.75 J/m², as the mean of its two sides.", "Another cut of this face gives 2.77 J/m²."]}, "run_times": {"this_property": ["The learned potential PET-OMat, first guess at the structure, which DFT may not use (8 atoms): 12 s on 4 vCPUs (AMD EPYC).", "The learned potential PET-OMat, screening and relaxations of candidate slabs, 3 runs (at most 96 atoms): from 30 s (1 face) to 2.5 min (14 faces) on 16 vCPUs (AMD EPYC), summing to 3.5 min.", "r²SCAN relaxation in a fixed cell (48 atoms, 49 k-points, spin-polarised, cell with vacuum, 4 steps): 2.7 min on 16 vCPUs (AMD EPYC).", "r²SCAN single point, 2 runs (spin-polarised): 1.9 min (8 atoms, 3,300 k-points) and 4.2 min (48 atoms, 100 k-points, cell with vacuum) on 16 vCPUs (Intel Xeon).", "r²SCAN single point (8 atoms, 3,528 k-points, spin-polarised): 1.8 min on 4 vCPUs (AMD EPYC 9R45).", "r²SCAN relaxation in a fixed cell, 5 runs (spin-polarised, cell with vacuum): from 32 s (16 atoms, 100 k-points, 5 steps) to 7.2 min (48 atoms, 40 k-points, 5 steps) on 16 vCPUs, summing to 16 min.", "r²SCAN single point, 8 runs (spin-polarised): from 50 s (16 atoms, 196 k-points, cell with vacuum) to 8.7 min (48 atoms, 70 k-points, cell with vacuum) on 16 vCPUs (Intel Xeon), summing to 24 min.", "Together these used 14 vCPU-hours.", "These runs were for 6 cuts of its faces together."]}}